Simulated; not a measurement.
{"material": "amorphous Hf₆₉Ta₃₁ oxide", "nominal_atomic_percent": {"Hf": 21.87, "O": 68.3, "Ta": 9.83}, "how_its_cells_were_made": "The learned potential PET-MAD-S 1.6 cooled 6 melts of about 101 atoms (starting temperature 4400 to 4500 K) at 97 to 99 K/ps, with its pressure corrected to DFT's, to 45% of their starting temperature, and then to 300 K in a few ps. VASP, in r²SCAN+rVV10 without spin, then relaxed each glass's atoms and volume at 0 K. Springs kept the hot anions from pairing. So fast a quench leaves more disorder than a real glass has, and the composition may really crystallise or unmix.", "cells": 6, "density": {"method": "The volume that VASP's r²SCAN+rVV10 gave after the learned potential's quench.", "known_error": "It was 4% from the measured density (root mean square) in 45 oxide glasses and dense films.", "g_per_cm3": 9.13}, "thermal_conductivity": {"method": "Calculated by the harmonic theory of Allen and Feldman, in r²SCAN+rVV10 without spin, by our plane-wave PAW DFT code. That relaxed each cell's atoms again at its volume, to 0.003 eV/Å, and found its force constants by perturbation theory, at 500 eV and Γ. They were interpolated to 4×4×4 wavevectors, with the long-ranged forces of the Born charges. A mode's diffusivity sums its couplings to the others by the heat flux, and we gave that sum's delta function a Gaussian's standard deviation of 1.1 to 1.2 meV, which is four spacings of the lower half of the modes. The modes have Bose–Einstein statistics, and the structure is frozen at every temperature. Anharmonicity, the long free paths of sound waves, any electrons' heat and a film's interfaces are left out.", "known_error": "It usually reads low, and it failed its check on films. For about 55 bulk oxide glasses at room temperature, it gave a median 0.8 of the measured value, and 0.65 to 1.1 for eight in ten. About a quarter of those were measured as diffusivities, which we multiplied by our own heat capacities. For 19 oxide and nitride films the median was 0.8 too, but that range was 0.5 to 1.6, and it predicted the changes between one laboratory's films no better than assuming none. In–Zn and In–Ga–Zn oxides read 0.45 to 0.75, and no oxide of Hf or Zr could be checked. Other temperatures are nearly unchecked, and the cold values can be much lower still, as Si₃N₄'s was at 100 K.", "numerical_tests": "In tests on three to fourteen oxide cells each, other k-points, a higher cutoff or HSE06 moved the value at 300 K by under 2%. Twice the atoms moved Al₂O₃'s by 2%, and SiO₂'s by −1 ± 8%. VASP's force constants, with our own sum, agreed within 3% in two cells.", "cautions": ["Some of these results are doubtful; see the notes after them."], "at_300_k_w_per_m_k": 0.821, "its_standard_error_over_the_cells": 0.01, "by_cell_at_300_k_w_per_m_k": {"1": 0.807, "2": 0.769, "3": 0.836, "4": 0.818, "5": 0.819, "6": 0.879}, "thermal_diffusivity_at_300_k_mm2_per_s": 0.327, "by_temperature_w_per_m_k": {"100 K": 0.4, "150 K": 0.552, "200 K": 0.67, "250 K": 0.757, "300 K": 0.821, "400 K": 0.903, "500 K": 0.949, "600 K": 0.977}, "notes_on_the_results": {"cautions": ["In cell 6, some interpolated modes away from Γ are imaginary, and are left out."]}}, "minimum_thermal_conductivity": {"method": "Cahill and Pohl's formula, for comparison, with the speeds of sound from Voigt's averages of VASP's r²SCAN+rVV10 elastic constants. For those a learned potential proposed how the ions follow a strain.", "known_error": "For about 75 oxides and nitrides, the value at 300 K was a median 1.0 times the measured one, and 0.7 to 1.6 for eight in ten. Such cells' Young's moduli average about a fifth under the measured ones, so the speeds are probably a tenth low.", "longitudinal_and_transverse_speeds_km_per_s": [4.71, 2.41], "at_300_k_w_per_m_k": 0.9, "at_high_temperature_w_per_m_k": 0.99}, "thermodynamics": {"method": "Our harmonic sums over the same r²SCAN+rVV10 modes of our DFT code, at constant volume.", "known_error": "They weren't checked against measurements. They leave out anharmonicity, expansion, the glass transition and the configurational entropy.", "heat_capacity_j_per_g_k": {"100 K": 0.116, "150 K": 0.172, "200 K": 0.217, "250 K": 0.251, "300 K": 0.276, "400 K": 0.308, "500 K": 0.327, "600 K": 0.338}, "vibrational_entropy_at_300_k_j_per_k_and_mole_of_atoms": 20.1, "zero_point_energy_mev_per_atom": 69.4}, "vibrations": {"method": "Our sums over the same harmonic r²SCAN+rVV10 modes and Allen–Feldman diffusivities of our DFT code, with the cells pooled. A participation ratio is 1 where all atoms share a mode's energy equally.", "known_error": "They weren't checked against measurements. In four cells of various glasses, VASP's wavenumbers agreed within about 5 cm⁻¹ (root mean square). So small a cell describes the lowest band poorly, and overstates a localised mode's participation ratio.", "columns": ["per cent of the modes", "their mean diffusivity in mm²/s", "per cent of the conductivity at 300 K", "their mean participation ratio at Γ", "per cent of the infrared intensity at Γ, by the Born charges of every cell"], "by_wavenumber_per_cm": {"0 to 50": [1.9, 0.75, 5.9, 0.17, 0.1], "50 to 100": [8.1, 0.454, 14.9, 0.24, 0.8], "100 to 150": [9.9, 0.38, 14.9, 0.27, 1.5], "150 to 200": [9.0, 0.322, 11.2, 0.32, 3.3], "200 to 250": [8.2, 0.24, 7.3, 0.33, 5.2], "250 to 300": [6.8, 0.253, 6.1, 0.34, 11.2], "300 to 350": [6.6, 0.299, 6.6, 0.34, 12.0], "350 to 400": [6.6, 0.311, 6.5, 0.35, 13.7], "400 to 450": [6.8, 0.304, 6.0, 0.33, 10.5], "450 to 500": [6.6, 0.289, 5.2, 0.31, 8.9], "500 to 550": [6.2, 0.273, 4.2, 0.27, 6.6], "550 to 600": [5.1, 0.294, 3.4, 0.26, 6.5], "600 to 650": [4.4, 0.295, 2.6, 0.26, 6.2], "650 to 700": [3.7, 0.279, 1.9, 0.25, 3.8], "700 to 750": [2.9, 0.323, 1.5, 0.25, 3.3], "750 to 800": [2.6, 0.294, 1.1, 0.21, 2.5], "800 to 850": [2.1, 0.162, 0.4, 0.13, 1.5], "850 to 900": [1.6, 0.097, 0.2, 0.09, 1.4], "900 to 950": [0.6, 0.075, 0.0, 0.05, 0.7], "950 to 1000": [0.3, 0.014, 0.0, 0.03, 0.3]}}, "dielectric_response": {"method": "Perturbation theory in r²SCAN+rVV10 by our DFT code, on a shifted 2×2×2 mesh, with the ions' part from the harmonic modes at Γ. One soft mode can dominate that part in a cell, so these are medians over every cell.", "known_error": "These weren't themselves checked against measurements. In 356 oxide cells both constants were a median 2% above those of a method in VASP, whose static constant erred by about 25% against measured oxides. That one was 1.6 to 1.8 times too high for five of nine films with much La or Zr, and only 0.4 to 0.6 of the four highest measured constants, those of Nb₂O₅, SrTa₂O₆, LaLuO₃ and a bismuth borate.", "electronic_dielectric_constant": 4.46, "static_dielectric_constant": 20.8, "mean_born_charges_e": {"Hf": 5.15, "O": -2.51, "Ta": 6.01}}, "run_times": ["r²SCAN+rVV10 relaxation, perturbation theory with a field and Allen–Feldman sums in our DFT code, 6 runs (101 atoms): 668 to 969 s each on 16 vCPUs (AMD EPYC)."]}